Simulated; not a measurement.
{"formula": "C16H21BrO", "space_group": "P2_1", "property": "effective masses", "method": {"name": "r²SCAN+rVV10 without spin–orbit coupling or phonons, as the bare bands' conductivity masses, averaged over each edge's carriers at 300 K", "program": "The DFT code and BoltzTraP2 26.3.1"}, "notes": ["A carrier's mass is the harmonic mean over directions.", "The distance to the next band is the least at one k-point, among the states within 0.1 eV of the edge.", "A density-of-states mass gives the effective density of states at 300 K, and can lie under the conductivity mass where a band isn't parabolic.", "Values are capped at 50 mₑ. A heavier mass is only rough, and the interpolation's noise can make it far too light.", "Coordinates of k are in the reciprocal axes of the conventional cell.", "The remaining notes are on the crystal's structure and ground state.", "In a crystal of molecules, the gap in r²SCAN+rVV10 was typically 35 to 45% narrower than by G₀W₀ in our tests."], "structure": {"cell": {"a": 9.983, "b": 7.003, "c": 10.04, "beta": 93.98}, "sites": [["C", "2a", 0.0127, -0.0079, 0.0014], ["C", "2a", 0.0478, 0.9896, 0.1376], ["C", "2a", 0.0471, 0.4894, 0.7673], ["C", "2a", 0.1135, 0.9931, 0.8982], ["C", "2a", 0.1244, 0.4959, 0.0364], ["C", "2a", 0.1742, 0.6379, 0.4803], ["C", "2a", 0.1839, 0.4962, 0.8046], ["C", "2a", 0.1905, 0.2706, 0.5182], ["C", "2a", 0.2209, 0.5, 0.9429], ["C", "2a", 0.2346, 0.4702, 0.5571], ["C", "2a", 0.29, 0.4975, 0.7027], ["C", "2a", 0.3291, 0.3371, 0.4911], ["C", "2a", 0.3691, 0.686, 0.7124], ["C", "2a", 0.389, 0.3273, 0.7265], ["C", "2a", 0.3957, 0.4933, 0.1171], ["C", "2a", 0.4429, 0.2829, 0.5908], ["H", "2a", 0.0138, 0.4816, 0.6626], ["H", "2a", 0.0639, 0.984, 0.7981], ["H", "2a", 0.0939, 0.7064, 0.5315], ["H", "2a", 0.1314, 0.5926, 0.3821], ["H", "2a", 0.1198, 0.2578, 0.4318], ["H", "2a", 0.1547, 0.4973, 0.142], ["H", "2a", 0.1726, 0.1245, 0.9052], ["H", "2a", 0.1831, 0.8735, 0.9123], ["H", "2a", 0.1782, 0.1641, 0.595], ["H", "2a", 0.2492, 0.7471, 0.4637], ["H", "2a", 0.3037, 0.809, 0.6913], ["H", "2a", 0.3349, 0.204, 0.7625], ["H", "2a", 0.3494, 0.3608, 0.3877], ["H", "2a", 0.3628, 0.3577, 0.1578], ["H", "2a", 0.357, 0.6123, 0.1736], ["H", "2a", 0.4176, 0.7021, 0.812], ["H", "2a", 0.4461, 0.6864, 0.6402], ["H", "2a", 0.4743, 0.1335, 0.5836], ["H", "2a", 0.4679, 0.3611, 0.8031], ["H", "2a", 0.4689, 0.8709, 0.4254], ["H", "2a", 0.5047, 0.4992, 0.1224], ["O", "2a", 0.3544, 0.5073, 0.9791], ["Br", "2a", 0.2338, 0.988, 0.1982]], "relaxed_in": "r²SCAN+rVV10", "starting_structure": "a measured one from the Crystallography Open Database"}, "values": {"electron_mass_mₑ": 17, "electron_masses_by_direction_mₑ": {"along b": 8.3, "at 15° from [10−1]": 24, "at 15° from [101]": "over 50"}, "electron_density_of_states_mass_mₑ": 8.4, "effective_density_of_conduction_states_at_300_K_per_cm3": 6.1e+20, "conduction_bottom_at": "zone-boundary point k = (0.5, 0, −0.5)", "distance_to_the_next_conduction_band_eV": 0.01, "hole_mass_mₑ": 4.9, "hole_masses_by_direction_mₑ": {"along b": 1.8, "at 16° from a": 31, "at 16° from the normal to the ab plane": "over 50"}, "hole_density_of_states_mass_mₑ": 5.2, "effective_density_of_valence_states_at_300_K_per_cm3": 3e+20, "valence_top_at": "zone-boundary point k = (0, 0, 0.5)", "distance_to_the_next_valence_band_eV": 0.35}, "ground_state": {"method": "r²SCAN+rVV10", "program": "dft", "energy_above_hull_meV_per_atom": 150, "magnetic_order": "none"}, "notes_on_the_results": {"notes": ["Electrons, whose edge lies at the zone-boundary point k = (0.5, 0, −0.5): 8.35 mₑ along b, 24.3 at 15° from [10−1] and 60 at 15° from [101], with a harmonic mean of 16.9. Their density-of-states mass, with all bands and valleys, is 8.42 mₑ. At the edge's own wavevector, the next band lies 0.34 eV higher. Among the states within 0.1 eV of the edge, that vertical distance falls to about 0.01 eV.", "Holes, whose edge lies at the zone-boundary point k = (0, 0, 0.5): 1.75 mₑ along b, 31.1 at 16° from a and 99 at 16° from the normal to the ab plane, with a harmonic mean of 4.90. Their density-of-states mass, with all bands and valleys, is 5.20 mₑ. At the edge's own wavevector, the next band lies 0.52 eV lower. Among the states within 0.1 eV of the edge, that vertical distance falls to about 0.35 eV."], "on_the_method": {"known_error": "We have no test on crystals of molecules or on bands as narrow as its electrons' and holes', whose masses depend strongly on the functional, and whose real carriers often hop as small polarons."}}, "run_times": {"this_property": ["r²SCAN+rVV10 single point with band energies, 5 runs (78 atoms, 18 k-points): from 27 s (bands at 25 k-points) to 4.9 min (bands at 320 k-points) on 16 vCPUs (Intel Xeon), summing to 15 min.", "BoltzTraP2, band interpolation and Boltzmann transport (78 atoms, 8 bands, 427 irreducible k-points): 4 s on 4 vCPUs (AMD EPYC).", "Together these used 4.0 vCPU-hours."]}}